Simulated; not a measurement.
{"title": "On MnCl₂(10-14), one Mn atom takes 1 N₂H₄", "sort": "ligand addition", "process": "A model of a step in thermal atomic layer etching. Materials and reagents are varied systematically, so this pair needn't be a known or workable etch.", "surface": "MnCl₂(10-14). The reacting atom is one of the top Mn atoms, chosen for its low coordination. It starts with 5 Cl as neighbours, of which no Cl is terminal.", "notation": "Each energy is that of its equation's right side less the left, so it's negative where energy is released. What isn't in square brackets is a gas.", "series": [{"series": "On chlorides, heavier halides and chlorinated surfaces, a metal atom takes 1 N₂H₄", "what_changes": "the surface", "here": "MnCl₂(10-14)"}, {"series": "On the (10-14) face of a dichloride of the CdCl₂ type, a metal atom takes 1 N₂H₄", "what_changes": "the compound", "here": "MnCl₂"}, {"series": "On MnCl₂(10-14), one Mn atom takes 1 of a neutral base", "what_changes": "the ligand", "here": "N₂H₄"}, {"series": "On MnCl₂(10-14), one Mn atom takes one N₂H₄ after another", "what_changes": "their number", "here": 1}], "method": {"slab": "The slab was cut from the crystal, at r²SCAN+rVV10's lattice, as a stoichiometric and nonpolar one whose ending the learned potential PET-MAD chose. Both its sides were relaxed in r²SCAN+rVV10 before its lowest atoms were held. Its ions start in high spin, all parallel. The searches for lower electronic states keep that order, and no Hubbard U is used. For this record DFT relaxed all but the 18 held atoms of the slab's 72 (Mn₂₄Cl₄₈), in a periodic cell of 13.15 by 13.15 Å at 66° (1.58 nm²) that is 27.5 Å high.", "dft": "Plane-wave PAW DFT in our DFT code, with a cutoff of 570 eV (around which the plane waves fade out), the Γ point alone, Gaussian smearing of 0.02 eV and a dipole correction. Each gas is one molecule in a box, at the same cutoff. Structures were converged on r²SCAN+rVV10's own forces, to 0.03 eV/Å unless a doubt says otherwise, by our optimiser, in which a learned potential only chooses the next point. Each energy is then a single point with a search for lower electronic states, magnetic ones included. The values in HSE06-D3(BJ), rev-vdW-DF2, RPBE and ωB97M-V are such single points on r²SCAN+rVV10's structures, and not those methods' own minima or saddles. RPBE has no dispersion term, so can put a state that dispersion binds, as it does a large adsorbed molecule, far too high.", "search": "Each changed surface was searched with the potential PET-MAD-S 1.6, learned from r²SCAN without spin, with D3(BJ) added, in 144 to 480 relaxations from random starts, short hot dynamics, ligands placed anew and hops of anions. That potential was shown Mg in place of Mn. The lowest forms were then annealed and ranked again by a second learned potential, for further starts. Only forms in which every ligand is whole and bonded to the reacting atom, and no other metal atom has moved by over 1.6 Å, were counted. Those counts include a deeper search, from new starts and with more moves of anions, for the surface without its Mn atom and 2 Cl. The vacancy was also searched without the limit on moves, which gained 0.1 eV at most. More starts were then made from these states' forms and their relatives' (with other ligands, or more or fewer, on this slab or a like one), and most were first relaxed and ranked with a second learned potential. Such a start led DFT to the given form of [the surface with 1 N₂H₄ on its Mn atom]. This record's counts and times leave out that ranking, and the starts that weren't kept. Molecules' shapes and spins were searched with the learned potential OrbMol-v2. DFT relaxed the lowest one or few of each, and its own lowest is given. A lower form may exist.", "crystal": "The bulk crystal is MnCl₂ in the space group R-3m, relaxed in r²SCAN+rVV10, with a 7×7×7 mesh of k-points. It starts as a ferromagnet, and its largest moment in μB ends at 4.6 in HSE06-D3(BJ), 4.6 in RPBE, 4.5 in rev-vdW-DF2, 4.6 in r²SCAN+rVV10 and 4.6 in ωB97M-V."}, "known_errors": ["This sort of step hasn't been checked against measurements on surfaces.", "A search with twice the effort and another seed led DFT to a form of one of the changed surfaces over 0.1 eV lower in 11 of 46 repeated cases (by up to 1.33 eV). Those repeats were made without any deeper search. On halides, slabs with 1.5 to 2.1 times the atoms changed 12 cases' energies by 0.076 eV on average (2.1% of their mean size), and by at most 0.22. VASP, on the same structures and where it found the same total moments, changed 26 cases' energies by 0.035 eV on average (1.3% of their mean size), and by at most 0.18. A finer k-mesh changed 24 cases' energies by 0.007 eV on average (0.2% of their mean size), and by at most 0.08.", "With two or more ligands on the atom, one search alone can miss a far lower form. ", "Molecules and crystals passed our check of the changes between like cases, against measured or tabulated enthalpies, which include the vibrations that these energies lack. r²SCAN+rVV10's mean errors, with their shares of the enthalpies' mean size, were 0.17 eV (5%) for 19 sublimations of halides, 0.10 eV (9%) for 13 gaseous dimers and adducts, 0.31 eV (33%) for 9 gas reactions that each exchange two to four F for Cl (half of it from InF₃ alone) and 0.33 eV (35%) for 4 reactions that form gaseous acetylacetonates. In the first two groups its values mostly lie above the enthalpies. On r²SCAN+rVV10's structures the four shares were 4, 8, 50 and 52% in HSE06-D3(BJ); 11, 10, 39 and 46% in rev-vdW-DF2; 43, 42, 41 and 53% in RPBE; 4, 5, 35 and 24% in ωB97M-V.", "Energies are electronic ones, extrapolated to no smearing, with no zero-point, thermal or entropy terms and no spin–orbit coupling. They hold for this slab and coverage, and the slab's size wasn't varied for this case.", "These are differences between minima. No barrier was calculated, nor any decomposition of the ligands, and each gas is the one written molecule, though some would condense or form larger ones."], "values": [{"quantity": "energy to take up the last ligand", "definition": "[the starting surface] + N₂H₄ → [the surface with 1 N₂H₄ on its Mn atom]", "eV": {"r²SCAN+rVV10": -1.29, "HSE06-D3(BJ)": -1.17, "rev-vdW-DF2": -1.19, "RPBE": -0.54, "ωB97M-V": -1.22}, "agreement": "The 4 methods with dispersion agree on the sign, and span 0.12 eV, or 9% of r²SCAN+rVV10's value. RPBE, without dispersion, has the same sign as r²SCAN+rVV10."}, {"quantity": "energy for the atom to leave with its ligands", "definition": "[the surface with 1 N₂H₄ on its Mn atom] → [the surface without its Mn atom and 2 Cl] + MnCl₂(N₂H₄)", "eV": {"r²SCAN+rVV10": 2.94, "HSE06-D3(BJ)": 3.05, "rev-vdW-DF2": 2.45, "RPBE": 0.82, "ωB97M-V": 3.14}, "agreement": "The 4 methods with dispersion agree on the sign, and span 0.69 eV, or 23% of r²SCAN+rVV10's value. RPBE, without dispersion, has the same sign as r²SCAN+rVV10."}, {"quantity": "energy for the atom to leave as its plain halide", "definition": "[the starting surface] → [the surface without its Mn atom and 2 Cl] + MnCl₂", "eV": {"r²SCAN+rVV10": 2.81, "HSE06-D3(BJ)": 3.01, "rev-vdW-DF2": 2.31, "RPBE": 1.07, "ωB97M-V": 3.09}, "agreement": "The 4 methods with dispersion agree on the sign, and span 0.78 eV, or 28% of r²SCAN+rVV10's value. RPBE, without dispersion, has the same sign as r²SCAN+rVV10."}, {"quantity": "energy of the whole removal from this site", "definition": "[the starting surface] + N₂H₄ → [the surface without its Mn atom and 2 Cl] + MnCl₂(N₂H₄)", "eV": {"r²SCAN+rVV10": 1.65, "HSE06-D3(BJ)": 1.89, "rev-vdW-DF2": 1.26, "RPBE": 0.28, "ωB97M-V": 1.92}, "agreement": "The 4 methods with dispersion agree on the sign, and span 0.66 eV, or 40% of r²SCAN+rVV10's value. RPBE, without dispersion, has the same sign as r²SCAN+rVV10."}, {"quantity": "energy of the whole removal from the bulk crystal", "definition": "[one Mn atom's share of the bulk crystal] + N₂H₄ → MnCl₂(N₂H₄)", "eV": {"r²SCAN+rVV10": 1.13, "HSE06-D3(BJ)": 1.28, "rev-vdW-DF2": 0.85, "RPBE": 0.07, "ωB97M-V": 1.3}, "agreement": "The 4 methods with dispersion agree on the sign, and span 0.45 eV, or 40% of r²SCAN+rVV10's value. RPBE, without dispersion, has the same sign as r²SCAN+rVV10."}], "notes": ["With 1 N₂H₄, 1 of the surface's own Cl has gone to a new site, and that state's energy includes this, on which the methods can differ much.", "RPBE's values are less sure, since the program warned of the surface with 1 N₂H₄ on its Mn atom (lower energy magnetic state)."], "states": {"about": "All of these are r²SCAN+rVV10's, unless a key names another method. An atom's number is its place in the cell, and a bonded neighbour is any atom within about 1.3 times the sum of the covalent radii. Atoms' moments are Hirshfeld's. A slab's gap and edges are those of the whole thin slab at its k-points, surface states and underside included, so they aren't the material's own. Where a molecule has no bound empty level, its LUMO is a state of its box. The dipole is the whole cell's, and is positive where its positive end is on top. Numbers differ from state to state. Positions are those of the reacting atom, its ligands and their bonded neighbours, or of the atoms around a vacancy, with the vacuum along +z.", "each": [{"state": "the starting surface", "formula": "Mn₂₄Cl₄₈", "bonded_neighbours_Å": {"Mn10": "Cl62 2.41, Cl61 2.41, Cl28 2.46, Cl59 2.59, Cl60 2.59"}, "bonds_that_tie_it_to_the_surface_Å": {"Mn10": [2.41, 2.41, 2.46, 2.59, 2.59]}, "bader_charges_e": {"Mn10": 1.41}, "moments_muB": {"cell": 120.0, "Mn10": 4.63, "sizes on the other Mn": "4.61 to 4.63"}, "gap_eV": {"r²SCAN+rVV10": 2.5, "HSE06-D3(BJ)": 4.2}, "band_edges_from_the_vacuum_eV": {"r²SCAN+rVV10": {"highest_filled": -6.2, "lowest_empty": -3.71}, "HSE06-D3(BJ)": {"highest_filled": -7.09, "lowest_empty": -2.89}}, "dipole_e_Å": 0.0, "positions_Å": "Mn10 12.88 0.41 13.81; Cl28 13.06 0.14 11.37; Cl59 15.41 -0.12 13.95; Cl60 12.34 -2.12 13.95; Cl61 13.61 2.65 14.31; Cl62 10.54 0.65 14.31"}, {"state": "the surface with 1 N₂H₄ on its Mn atom", "formula": "Mn₂₄N₂H₄Cl₄₈", "other_starts_relaxed_by_dft_lie_higher_by_eV": [0.14, 0.17], "bonded_neighbours_Å": {"Mn10": "N73 2.20, Cl61 2.45, Cl28 2.47, Cl60 2.49, Cl59 2.51"}, "bonds_that_tie_it_to_the_surface_Å": {"Mn10": [2.45, 2.47, 2.49, 2.51]}, "ligands'_bonds_to_metal_atoms_Å": ["N₂H₄: N73–Mn10 2.20, N74–Mn15 2.27"], "rise_from_its_starting_place_Å": 0.12, "bader_charges_e": {"Mn10": 1.42, "N73": -0.81, "sum over the ligands": 0.1}, "moments_muB": {"cell": 120.0, "Mn10": 4.62, "sizes on the other Mn": "4.59 to 4.63"}, "gap_eV": {"r²SCAN+rVV10": 2.13, "HSE06-D3(BJ)": 3.88}, "band_edges_from_the_vacuum_eV": {"r²SCAN+rVV10": {"highest_filled": -6.27, "lowest_empty": -4.15}, "HSE06-D3(BJ)": {"highest_filled": -7.24, "lowest_empty": -3.36}}, "dipole_e_Å": -0.4, "positions_Å": "Mn10 13.13 0.35 13.93; Mn15 9.74 -1.70 14.35; Cl28 13.07 0.21 11.46; Cl59 15.59 -0.15 13.95; Cl60 12.42 -2.03 13.99; Cl61 13.81 2.62 14.55; N73 11.11 1.06 14.46; N74 10.06 0.45 13.69; H75 11.05 2.08 14.40; H76 10.94 0.77 15.43; H77 10.27 0.56 12.70; H78 9.18 0.94 13.86"}, {"state": "N₂H₄", "formula": "N₂H₄", "other_starts_relaxed_by_dft_lie_higher_by_eV": [0.12], "bader_charges_e": {"N1": -0.69}}, {"state": "the surface without its Mn atom and 2 Cl", "formula": "Mn₂₃Cl₄₆", "bonded_neighbours_Å": {"Cl27": "Mn22 2.41, Mn23 2.41", "Cl58": "Mn21 2.30, Mn22 2.53", "Cl59": "Mn14 2.30, Mn23 2.53", "Mn22": "Cl27 2.41, Cl58 2.53, Cl52 2.53, Cl57 2.61, Cl48 2.61, Cl46 2.66", "Mn23": "Cl27 2.41, Cl59 2.53, Cl52 2.53, Cl44 2.61, Cl55 2.61, Cl50 2.66", "Mn21": "Cl58 2.30, Cl63 2.35, Cl57 2.43, Cl56 2.44", "Mn14": "Cl59 2.30, Cl60 2.35, Cl44 2.43, Cl45 2.44"}, "moments_muB": {"cell": 115.0, "sizes on the other Mn": "4.60 to 4.63"}, "gap_eV": {"r²SCAN+rVV10": 2.47, "HSE06-D3(BJ)": 4.17}, "dipole_e_Å": 0.17, "positions_Å": "Mn14 9.83 -2.12 13.86; Mn21 16.43 2.19 13.86; Mn22 15.44 -0.28 11.58; Mn23 12.49 -2.21 11.58; Cl27 13.07 0.13 11.41; Cl58 15.49 0.10 14.08; Cl59 12.12 -2.10 14.08"}, {"state": "MnCl₂(N₂H₄)", "formula": "MnN₂H₄Cl₂", "bonded_neighbours_Å": {"Mn1": "Cl2 2.20, Cl3 2.22, N4 2.21"}, "bader_charges_e": {"Mn1": 1.33, "Cl2": -0.7, "Cl3": -0.71, "N4": -0.78}, "moments_muB": {"molecule": 5.0, "Mn1": 4.64, "Cl2": 0.13, "Cl3": 0.12}, "homo_lumo_gap_eV": {"r²SCAN+rVV10": 3.29, "HSE06-D3(BJ)": 4.84}, "positions_Å": "Mn1 8.06 7.54 8.74; Cl2 6.47 6.08 8.31; Cl3 9.55 8.65 9.96; N4 8.64 8.28 6.73; N5 8.95 9.68 6.79; H6 9.41 7.72 6.35; H7 7.85 8.16 6.11; H8 9.47 9.83 7.65; H9 9.54 9.94 6.01"}, {"state": "MnCl₂", "formula": "MnCl₂", "bonded_neighbours_Å": {"Mn1": "Cl2 2.16, Cl3 2.16"}, "bader_charges_e": {"Mn1": 1.31, "Cl3": -0.66}, "moments_muB": {"molecule": 5.0, "Mn1": 4.75, "Cl2": 0.13, "Cl3": 0.13}}]}, "run_times": ["r²SCAN+rVV10 relaxation in our DFT code, with the learned potential PET-MAD choosing the steps, 6 runs (69 to 78 atoms): 179 to 581 s each on 16 vCPUs (AMD EPYC, AMD EPYC 9755).", "r²SCAN+rVV10 single point in our DFT code, with a search for lower electronic states, 6 runs (69 to 78 atoms): 123 to 414 s each on 16 vCPUs (AMD EPYC, AMD EPYC 9755).", "search for low forms with the learned potential PET-MAD and D3(BJ), 5 runs (69 to 78 atoms): 584 to 1,474 s each on 16 vCPUs (AMD EPYC, Intel Xeon).", "search for low forms with the learned potential PET-MAD and D3(BJ) (72 atoms): 858 s on 32 vCPUs (AMD EPYC).", "rev-vdW-DF2 single point in our DFT code, with a search for lower electronic states, 4 runs (69 to 78 atoms): 45 to 151 s each on 16 vCPUs (AMD EPYC, AMD EPYC 9755).", "RPBE single point in our DFT code, with a search for lower electronic states, 4 runs (69 to 78 atoms): 33 to 126 s each on 16 vCPUs (AMD EPYC, AMD EPYC 9755).", "HSE06-D3(BJ) single point in our DFT code, with a search for lower electronic states, 3 runs (69 to 72 atoms): 20 to 24 s each on one H200.", "ωB97M-V single point in our DFT code, with a search for lower electronic states, 2 runs (69 to 72 atoms): 53 to 66 s each on one H200.", "anneals by molecular dynamics, and relaxations with a learned potential, and not DFT, 3 runs (69 to 78 atoms): 38 to 120 s each on one shared H100.", "HSE06-D3(BJ) single point in our DFT code, with a search for lower electronic states (78 atoms): 23 s on one H100.", "ωB97M-V single point in our DFT code, with a search for lower electronic states, 2 runs (69 to 78 atoms): 60 to 72 s each on one H100.", "search for a molecule's low forms with the learned potential OrbMol-v2, 3 runs (3 to 9 atoms): 19 to 50 s each on 8 vCPUs (AMD EPYC, Intel Xeon).", "r²SCAN+rVV10 relaxation of a molecule in our DFT code, with the learned potential OrbMol-v2 choosing the steps, 4 runs (3 to 9 atoms): 25 to 129 s each on 16 vCPUs (AMD EPYC, Intel Xeon).", "r²SCAN+rVV10 single point of a molecule in our DFT code, with a search for lower electronic states, 3 runs (3 to 6 atoms): 27 to 61 s each on 8 vCPUs (AMD EPYC).", "rev-vdW-DF2 single point of a molecule in our DFT code, with a search for lower electronic states, 2 runs (3 to 6 atoms): 35 to 45 s each on 8 vCPUs (AMD EPYC).", "RPBE single point of a molecule in our DFT code, with a search for lower electronic states, 2 runs (3 to 6 atoms): 20 to 24 s each on 8 vCPUs (AMD EPYC).", "HSE06-D3(BJ) single point of a molecule in our DFT code, with a search for lower electronic states (6 atoms): 21 s on 8 vCPUs (AMD EPYC).", "ωB97M-V single point of a molecule in our DFT code, with a search for lower electronic states (6 atoms): 74 s on 8 vCPUs (AMD EPYC).", "r²SCAN+rVV10 single point of a molecule in our DFT code, with a search for lower electronic states (9 atoms): 111 s on 16 vCPUs (Intel Xeon).", "rev-vdW-DF2 single point of a molecule in our DFT code, with a search for lower electronic states (9 atoms): 37 s on 16 vCPUs (Intel Xeon 6975P-C).", "RPBE single point of a molecule in our DFT code, with a search for lower electronic states (9 atoms): 48 s on 16 vCPUs (Intel Xeon).", "HSE06-D3(BJ) single point of a molecule in our DFT code, with a search for lower electronic states (9 atoms): 66 s on 16 vCPUs (AMD EPYC 9755).", "ωB97M-V single point of a molecule in our DFT code, with a search for lower electronic states (9 atoms): 180 s on 16 vCPUs (Intel Xeon 6975P-C).", "HSE06-D3(BJ) single point of a molecule in our DFT code, with a search for lower electronic states (3 atoms): 15 s on one H200.", "ωB97M-V single point of a molecule in our DFT code, with a search for lower electronic states (3 atoms): 23 s on one H200.", "r²SCAN+rVV10 single point of the bulk crystal in our DFT code, with a search for lower electronic states (3 atoms): 7 s on 16 vCPUs (AMD EPYC).", "rev-vdW-DF2 single point of the bulk crystal in our DFT code, with a search for lower electronic states (3 atoms): 6 s on 16 vCPUs (AMD EPYC).", "RPBE single point of the bulk crystal in our DFT code, with a search for lower electronic states (3 atoms): 6 s on 16 vCPUs (AMD EPYC).", "HSE06-D3(BJ) single point of the bulk crystal in our DFT code, with a search for lower electronic states (3 atoms): 14 s on one H100.", "ωB97M-V single point of the bulk crystal in our DFT code, with a search for lower electronic states (3 atoms): 23 s on one H200."]}